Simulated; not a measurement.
{"formula": "MgSc2Ta3N6", "space_group": "C2/m", "property": "optical response and colour of a metal", "method": {"name": "r²SCAN", "program": "dft", "known_error": "In our tests on 21 metals, its reflectance near 633 nm missed the measured one by 4 percentage points in the median, but by 19 to 28 in copper, TiN and AuAl₂, and in an earlier test by 38 in VN."}, "notes": ["The spectrum is that of independent particles, without local fields or spin–orbit coupling. The free electrons' damping isn't calculated, but taken as 0.1 eV. The transitions between bands are smeared by 0.1 eV, and their lifetimes, which would smooth peaks and dips, are left out.", "A reflectance is a flat surface's at normal incidence, and the colour is that of its mirror reflection in daylight. They and ε are means over polarisations. The film is free-standing and has that mean ε, and the sunlight is AM1.5G. The sphere is far smaller than the wavelength, and a value for a range is a mean over photon energy.", "The lowest plasmon is taken as the first energy at which ε₁ rises through zero with an ε₂ under 2, or under 5 if that zero is sharp. The strongest peak of energy loss can lie far higher. Over 8 eV ε₁ often grazes zero, so the plasmon can be many eV wide, and another zero could have counted. Its energy hasn't been tested against measurement."], "values": {"unscreened_plasma_energy_of_free_electrons_eV": 3.81, "least_unscreened_plasma_energy_over_polarisations_eV": 2.86, "polarisation_of_plasmon_and_onset": "in the direction in which the crystal conducts best", "lowest_plasmon_eV": 14.79, "interband_onset_eV": null, "reflectance_percent": {"450 nm": 48, "550 nm": 61, "633 nm": 62, "650 nm": 63}, "permittivity_at_633_nm": {"ε1": -3.6, "ε2": 13}, "interband_ε2": {"0.5 eV": 12, "0.75 eV": 43, "1 eV": 31, "1.25 eV": 25, "1.5 eV": 28, "2 eV": 13, "3 eV": 4.7, "5 eV": 3.6}, "plasmonic_quality_−ε1/ε2_at_633_nm": 0.28, "colour_CIELAB": {"L*": 82, "a*": -4, "b*": 12, "C*": 12}, "sunlight_absorbed_by_an_opaque_piece_percent": 43, "daylight_through_a_10_nm_film_percent": 35, "width_of_hyperbolic_range_eV": 0.31, "absorption_of_a_small_sphere_in_water_um2_per_um3": {"400 to 700 nm": 32, "700 to 1350 nm": 4.7}, "mean_interband_ε2_from_800_to_2500_nm": 29}, "structure": {"cell": {"a": 5.336, "b": 9.288, "c": 5.468, "beta": 108.85}, "sites": [["Mg", "2a", 0, 0, 0], ["Sc", "4g", 0, 0.3342, 0], ["Ta", "2d", 0, 0.5, 0.5], ["Ta", "4h", 0, 0.154, 0.5], ["N", "4i", 0.2471, 0, 0.7578], ["N", "8j", 0.2494, 0.3341, 0.7397]], "relaxed_in": "r²SCAN", "starting_structure": "a calculated one from the Alexandria database"}, "ground_state": {"method": "r²SCAN", "program": "dft", "energy_above_hull_meV_per_atom": 112, "magnetic_order": "none"}, "notes_on_the_results": {"notes": ["The free electrons' plasma energy is 3.81 eV (4.7 nearly perpendicular to the bc plane, 3.6 along b and 2.9 at 6° from c). The plasmon is given for light polarised in the direction in which the crystal conducts best. That polarisation's ε₁ first rises through zero at 0.63 eV, but with an ε₂ of 40 that is too damped to count as a plasmon. The lowest zero that is sharp, or has little loss, is the plasmon at 14.79 eV.", "Up to 8 eV, the mean ε₂ of the transitions between bands has a local peak of 45 at 0.8 eV. For light polarised in the direction in which the crystal conducts best, the ε₂ of the transitions between bands is already over 1 at 0.3 eV, the lowest energy that is looked at, so no onset is given. A clear window, in which it stays under 1 just above the plasmon, is looked for only where the plasmon lies under 5 eV.", "At 633 nm, by axis, ε is −13 + 14i along b, −11 + 9.2i along a and 13 + 16i perpendicular to the ab plane. Depending on the polarisation, the reflectance runs from 45 to 71%, a contrast of 26 points.", "Between 0.5 and 5 eV, a small sphere of it in water absorbs with its most prominent peak at 2.87 eV, where its cross-section for each volume is 56 μm² per μm³ and ε is −1.8 + 3.8i for the polarisation that absorbs most. The sphere's plasmon needs ε₁ near −3.5 and a small ε₂.", "From 1.58 eV to 1.89 eV the crystal is hyperbolic: ε₁ is negative for one polarisation and positive for another, and in both larger in size than ε₂. The loss matters least at 1.76 eV, where ε is −16 + 12i along a and 12 + 11i perpendicular to the ab plane. Its lower end is set by the negative ε₁, and just beyond it ε is −20 + 20i at 3° from a. Its upper end is set by the positive ε₁, and just beyond it ε is 13 + 14i perpendicular to the ab plane."]}, "run_times": {"this_property": ["r²SCAN single point with independent-particle optics (12 atoms, 8×8×8 k-mesh, 119 bands, k·p interpolation between the k-points): 36 s on 16 vCPUs (AMD EPYC)."]}}